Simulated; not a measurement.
{"formula": "Na2BaH4", "space_group": "Cmcm", "property": "Bader charges", "method": {"name": "r²SCAN+rVV10, with Bader's analysis of the density", "program": "our DFT code", "known_error": "In our tests on over 100 crystals, our DFT code's and VASP's mean charges of an element differed by 0.01 e in the median, and by about 0.3 e at most, in perchlorates, where our DFT code's match a calculation with all the electrons."}, "notes": ["A Bader charge is not an oxidation state: in a salt it's usually smaller, and in an alloy it also counts how the atoms share the space.", "Our own script averages the atoms' charges, and gives any maximum of the density on a bond between two like atoms of a non-metal or metalloid to those atoms.", "The remaining notes are on the crystal's structure and ground state.", "The gap in r²SCAN+rVV10 is typically 20 to 30% too narrow, by our tests."], "values": {"mean_charges_e": {"Na": 0.83, "Ba": 1.4, "H": -0.76}, "mean_basin_volumes_Å3": {"Na": 10.0, "Ba": 27.9, "H": 16.6}}, "structure": {"cell": {"a": 3.686, "b": 11.142, "c": 11.145}, "sites": [["Na", "8f", 0, 0.3648, 0.064], ["Ba", "4c", 0, 0.1056, 0.25], ["H", "4a", 0, 0, 0], ["H", "4c", 0, 0.4373, 0.25], ["H", "8f", 0, 0.2825, 0.6171]], "relaxed_in": "r²SCAN+rVV10", "starting_structure": "a calculated one from the Alexandria database"}, "ground_state": {"method": "r²SCAN+rVV10", "program": "our DFT code", "energy_above_hull_meV_per_atom": 64, "magnetic_order": "none"}, "run_times": {"this_property": ["Our DFT code, r²SCAN+rVV10 single point with Bader charges (14 atoms, 180 k-points): 18 s on 4 vCPUs (Intel Xeon)."]}}